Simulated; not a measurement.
{"formula": "NaHg2F6", "space_group": "C2/m", "property": "band gap", "method": {"name": "HSE06, without phonons or spin–orbit coupling", "program": "dft", "known_error": "In our tests HSE06 left no gap in two magnets that are measured to have one of about 1 eV or more."}, "notes": ["The calculation keeps the crystal's symmetry, so it could miss a gap that needs orbitals or charges to order, or atoms to pair.", "The remaining notes are on the crystal's structure and ground state.", "Without a U, r²SCAN+rVV10 can turn an insulating oxide or halide with moments into a metal.", "r²SCAN+rVV10 can give a metal moments that are too large, or that the real one lacks, and can choose the wrong order."], "caution": "The crystal's structure or ground state is in some doubt; see the notes after the results.", "values": {"band_gap_eV": 0.0, "sizes_of_the_largest_moments_within_atomic_spheres_μB": {"Hg": 0.18, "F": 0.16}}, "structure": {"cell": {"a": 11.136, "b": 4.344, "c": 7.021, "beta": 122.11}, "sites": [["Na", "2a", 0, 0, 0], ["Hg", "4i", 0.1922, 0, 0.6514], ["F", "4i", 0.0186, 0, 0.3262], ["F", "4i", 0.2822, 0, 0.3591], ["F", "4i", 0.3678, 0, 0.964]], "relaxed_in": "r²SCAN+rVV10", "starting_structure": "a calculated one from the Alexandria database"}, "ground_state": {"method": "r²SCAN+rVV10", "program": "dft", "energy_above_hull_meV_per_atom": 108, "band_gap_eV": 0.0, "band_gap_with_spin_orbit_eV": 0.0, "magnetic_order": "antiferromagnetic", "kind_of_order_is_decided_in_this_method": false}, "notes_on_the_results": {"notes": ["The remaining notes are on the crystal's structure and ground state.", "Another structure of this formula, one from Alexandria in space group Pnnm, lies 15 meV per atom below the crystal.", "The magnetic order is undecided, since the lowest states are too close to rank with confidence."]}, "run_times": {"this_property": ["HSE06 single point with band energies (18 atoms, 72 k-points, bands at 9 k-points, spin-polarised): 2.2 min on 16 vCPUs (Intel Xeon)."]}}